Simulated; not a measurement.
{"material": "amorphous SiO₂/largely crystalline HfO₂ with an oxide layer of 50% Lu and 50% Sr", "family": "dipole layers between amorphous silica and largely crystalline hafnia", "design": {"dopant": "Sr", "codopant": "Lu", "share": 50}, "added_cations_1e14_per_cm2": {"Lu": 3.63, "Sr": 3.63}, "method": "Learned potentials made this structure. NEP89 quenched the two films, and PET-MAD relaxed them, and then, with every mass set to 25 u, melted the middle of the stack at 5000 K, held it at 3200 K for 4.5 ps, cooled it to 1400 K in 9 ps and then to 100 K, and relaxed it. r²SCAN at 500 eV (PAW, Γ point, dipole correction) then relaxed it for up to 12 steps, towards 0.12 eV/Å. Atoms tagged 0 stayed where the potentials put them, and those tagged 2 moved as one body. The undoped stacks' and crystalline oxides' values were calculated beforehand in the DFT code, with the same PAW files. A threshold shift is the vacuum step of a blank, which is the same stack with a layer of HfO₂, less this stack's.", "check_against_measurements": "This method missed its check: for six elements, differences between mean shifts were 0.32 V off, where 0.25 was allowed and predicting no change gives 0.44. That supports a large change's direction, and not its size. The other quantities are unchecked. No measured shift was compared for Lu. Measured with Sr alone, in other stacks: the most negative of five caps of unknown dose (Kirsch et al., Applied Physics Letters, 2008), whose shifts were 0.25 to 0.6 V in size (Sivasubramani et al., VLSI Symposium 2007).", "limits": "There is no silicon channel, gate metal or fixed charge, and the layer was put at the interface by hand. The potentials have no explicit long-range electrostatics. PET-MAD's energies favour large dipoles more than r²SCAN's do, so it probably exaggerates differences between layers. The slab's free faces can set its gap. The melt's height is fixed by an assumed volume for each oxide, which the added thickness mostly repeats.", "note": "This is one small glass. Its step scatters from glass to glass by 0.6 to 1.2 V, depending on the layer, so only the mean of many is a prediction. A state's shares are as the DFT code divides it among the atoms, and another division would give other shares.", "zero_of_the_shifts": "The blank only adds HfO₂ to HfO₂, which should shift nothing, yet its vacuum step lies 0.26 ± 0.05 V from that of the stack with no layer, for an unknown cause. So the zero of these shifts is unsure by about that much, and those from the blank were mostly more negative than the measured ones.", "threshold_shift_of_all_cells_V": {"mean": -0.801, "standard_error": 0.08, "cells": 128, "mean_from_the_stack_with_no_layer": -0.537}, "r2SCAN": {"vacuum_step_hafnia_less_silica_eV": -0.818, "slab_gap_eV": 4.194, "highest_filled_state_shares": {"O": 0.88, "Si": 0.01, "Hf": 0.01, "Sr": 0.01, "Lu": 0.09}, "lowest_empty_state_shares": {"O": 0.55, "Si": 0.01, "Hf": 0.34, "Sr": 0.08, "Lu": 0.01}, "threshold_shift_V": -0.327, "largest_force_left_eV_per_angstrom": 0.093, "dopants": {"Lu": {"effective_coordination_number": 4.96, "oxygen_bond_angstrom": 2.165, "share_of_its_oxygens_on_Si": 0.67, "share_of_its_oxygens_on_Hf": 0.28}, "Sr": {"effective_coordination_number": 5.29, "oxygen_bond_angstrom": 2.559, "share_of_its_oxygens_on_Si": 0.48, "share_of_its_oxygens_on_Hf": 0.62}}, "Si_O_Si_bridges": 41, "oxygens_on_one_Si": 15, "O_O_bonds": 0}, "structure_from_the_learned_potentials": {"cell_angstrom": [10.5, 10.5, 29.0], "elements": "O O O O O O O O O Si O O Si Si O Si Si Si O O O O O O O Si O O O O O Si O O O O O O O O O O Si Si Si O Si O O O Si O O O Si Si O O Si Si Si O Si O Si Si O O Si O Si Si O Hf O O Hf Hf Hf O O Hf Hf O O O O Hf O O O O Hf Hf Hf Hf Hf O O O O Hf Hf O O O Hf O Hf O O O Hf Hf O O Hf O O Hf O Hf O O O Hf Hf O O O O O O Hf O O O O O O O O O O O Sr Sr Sr Sr Lu Lu Lu O O O O O O O Lu O O", "tags": "011011101101010001010010001001110010000111001101111111010001000001001111211122121221111211221111112221122222122211212222221212211111221222121111111111111111111111", "positions_angstrom": [[2.528, 2.356, 7.806], [4.514, 6.806, 12.594], [9.104, 4.114, 13.995], [9.384, 2.866, 5.533], [2.535, 2.98, 14.56], [1.407, 5.651, 10.511], [10.03, 6.356, 12.322], [5.701, 1.542, 8.191], [4.106, 1.814, 10.263], [2.409, 6.739, 9.829], [9.777, 0.232, 5.803], [6.671, 8.221, 13.076], [1.121, 2.605, 8.58], [9.904, 2.977, 13.152], [4.651, 5.591, 5.263], [5.046, 5.304, 8.418], [5.757, 1.38, 6.578], [9.116, 9.399, 9.798], [10.267, 6.33, 7.619], [8.923, 2.379, 11.995], [6.161, 8.542, 7.921], [0.676, 4.146, 8.423], [4.41, 9.445, 12.956], [8.3, 8.687, 6.251], [2.06, 7.514, 8.404], [2.782, 2.344, 6.187], [2.233, 10.383, 10.554], [6.246, 7.569, 5.478], [6.214, 5.723, 7.386], [7.052, 0.853, 12.704], [2.383, 7.89, 10.971], [0.017, 5.236, 11.259], [2.756, 3.814, 5.499], [6.211, 10.37, 6.104], [8.536, 0.228, 10.499], [10.495, 1.789, 7.738], [9.468, 9.701, 8.257], [2.093, 6.323, 6.094], [4.251, 1.66, 5.965], [5.511, 8.565, 10.655], [1.442, 2.25, 10.114], [7.993, 8.22, 9.848], [6.706, 8.83, 6.424], [8.045, 3.649, 6.12], [5.218, 8.226, 12.252], [2.701, 1.604, 12.436], [3.29, 5.213, 6.082], [7.645, 0.337, 15.586], [4.628, 1.383, 14.166], [3.828, 6.002, 9.685], [2.648, 1.406, 10.813], [5.346, 3.937, 9.33], [10.139, 6.754, 15.65], [1.327, 9.309, 12.858], [1.117, 7.121, 7.133], [7.824, 1.344, 11.415], [1.428, 1.684, 5.538], [7.371, 4.934, 5.291], [9.78, 4.975, 8.385], [3.643, 2.506, 13.504], [6.162, 5.963, 5.78], [6.855, 2.518, 6.143], [9.676, 9.382, 6.686], [8.59, 4.231, 7.559], [10.389, 1.69, 6.107], [6.431, 7.91, 9.455], [3.717, 4.89, 7.612], [0.492, 8.458, 6.441], [9.648, 8.037, 16.551], [9.445, 5.11, 9.988], [5.468, 2.323, 9.558], [1.424, 9.168, 11.256], [3.523, 9.195, 23.737], [1.888, 2.797, 16.433], [5.479, 2.962, 18.862], [5.499, 5.411, 17.951], [1.774, 2.794, 23.306], [1.775, 8.044, 23.304], [9.086, 4.888, 15.921], [7.026, 6.754, 23.673], [3.469, 0.35, 20.105], [3.523, 5.38, 22.206], [5.274, 8.043, 23.305], [2.796, 0.66, 16.157], [7.353, 5.717, 15.006], [6.95, 4.994, 12.226], [7.083, 5.559, 20.031], [0.028, 0.13, 22.206], [2.033, 9.528, 18.286], [4.475, 3.673, 12.81], [0.022, 3.945, 23.73], [5.273, 9.51, 21.917], [1.682, 0.767, 19.047], [5.191, 1.14, 19.595], [5.423, 6.861, 19.454], [9.571, 0.745, 16.0], [7.202, 4.101, 18.287], [4.154, 7.816, 18.263], [0.025, 6.756, 23.673], [3.526, 1.505, 23.679], [1.775, 4.259, 21.915], [6.972, 9.519, 17.343], [3.6, 9.458, 16.985], [8.776, 9.514, 21.913], [1.776, 1.532, 21.725], [8.778, 6.785, 21.719], [8.774, 2.792, 23.299], [0.025, 9.197, 23.731], [8.786, 1.16, 19.598], [7.021, 3.943, 23.726], [5.271, 1.531, 21.719], [7.025, 1.504, 23.67], [8.845, 6.695, 19.464], [3.862, 4.187, 18.542], [5.274, 6.782, 21.721], [8.042, 8.141, 16.389], [5.272, 2.793, 23.3], [8.774, 4.262, 21.912], [8.78, 1.534, 21.717], [0.024, 5.379, 22.204], [1.777, 6.781, 21.721], [7.024, 0.127, 22.204], [0.039, 0.317, 20.081], [3.524, 3.946, 23.732], [2.917, 8.489, 15.359], [7.023, 5.379, 22.204], [3.524, 0.128, 22.21], [3.041, 4.494, 16.833], [6.976, 8.077, 18.95], [3.636, 5.566, 19.957], [8.464, 2.996, 19.285], [5.503, 9.062, 15.965], [1.777, 9.508, 21.913], [8.776, 8.046, 23.301], [6.99, 0.366, 20.079], [3.524, 6.754, 23.676], [0.025, 1.504, 23.676], [5.272, 4.26, 21.91], [2.713, 2.491, 18.501], [7.025, 9.195, 23.73], [8.57, 0.216, 17.858], [7.714, 3.426, 16.503], [8.545, 5.551, 17.834], [10.436, 5.788, 20.072], [6.753, 2.158, 10.496], [1.756, 7.331, 19.339], [6.752, 3.234, 13.973], [1.414, 7.067, 13.918], [5.254, 6.666, 15.68], [2.79, 10.289, 14.097], [6.173, 10.188, 14.144], [5.11, 5.156, 11.406], [10.282, 9.416, 15.893], [10.228, 1.785, 14.27], [0.399, 3.894, 12.182], [5.23, 0.057, 17.955], [0.276, 3.891, 16.268], [9.986, 7.845, 18.156], [10.47, 8.948, 10.566], [7.994, 6.426, 13.138], [0.467, 1.433, 17.44], [6.124, 6.321, 9.581]]}, "structure_after_r2SCAN": {"cell_angstrom": [10.5, 10.5, 29.0], "elements": "O O O O O O O O O Si O O Si Si O Si Si Si O O O O O O O Si O O O O O Si O O O O O O O O O O Si Si Si O Si O O O Si O O O Si Si O O Si Si Si O Si O Si Si O O Si O Si Si O Hf O O Hf Hf Hf O O Hf Hf O O O O Hf O O O O Hf Hf Hf Hf Hf O O O O Hf Hf O O O Hf O Hf O O O Hf Hf O O Hf O O Hf O Hf O O O Hf Hf O O O O O O Hf O O O O O O O O O O O Sr Sr Sr Sr Lu Lu Lu O O O O O O O Lu O O", "tags": "011011101101010001010010001001110010000111001101111111010001000001001111211122121221111211221111112221122222122211212222221212211111221222121111111111111111111111", "positions_angstrom": [[2.528, 2.356, 7.806], [4.565, 7.002, 12.642], [9.095, 4.293, 13.846], [9.384, 2.866, 5.533], [2.69, 3.441, 14.336], [1.513, 5.674, 10.409], [10.192, 6.556, 12.213], [5.701, 1.542, 8.191], [4.167, 1.804, 10.264], [2.483, 6.796, 9.796], [9.777, 0.232, 5.803], [6.673, 8.52, 12.973], [1.121, 2.605, 8.58], [9.978, 3.207, 13.026], [4.651, 5.591, 5.263], [5.046, 5.304, 8.418], [5.757, 1.38, 6.578], [9.155, 9.458, 9.809], [10.267, 6.33, 7.619], [9.131, 2.565, 11.781], [6.161, 8.542, 7.921], [0.676, 4.146, 8.423], [4.393, 9.68, 12.833], [8.3, 8.687, 6.251], [2.06, 7.514, 8.404], [2.782, 2.344, 6.187], [2.275, 10.42, 10.565], [6.246, 7.569, 5.478], [6.214, 5.723, 7.386], [7.219, 1.181, 12.665], [2.454, 7.929, 10.948], [0.122, 5.381, 11.195], [2.756, 3.814, 5.499], [6.211, 10.37, 6.104], [8.639, 0.307, 10.509], [10.495, 1.789, 7.738], [9.468, 9.701, 8.257], [2.093, 6.323, 6.094], [4.251, 1.66, 5.965], [5.471, 8.624, 10.578], [1.462, 2.269, 10.108], [7.998, 8.314, 9.922], [6.706, 8.83, 6.424], [8.045, 3.649, 6.12], [5.204, 8.436, 12.195], [2.701, 1.751, 12.391], [3.29, 5.213, 6.082], [7.633, 0.824, 15.43], [4.673, 1.62, 14.053], [3.935, 6.128, 9.608], [2.687, 1.448, 10.786], [5.341, 3.968, 9.34], [10.103, 7.192, 15.427], [1.332, 9.322, 12.826], [1.117, 7.121, 7.133], [7.977, 1.533, 11.326], [1.428, 1.684, 5.538], [7.371, 4.934, 5.291], [9.78, 4.975, 8.385], [3.709, 2.713, 13.343], [6.162, 5.963, 5.78], [6.855, 2.518, 6.143], [9.676, 9.382, 6.686], [8.59, 4.231, 7.559], [10.389, 1.69, 6.107], [6.462, 7.953, 9.448], [3.717, 4.89, 7.612], [0.492, 8.458, 6.441], [9.617, 8.486, 16.303], [9.495, 5.193, 9.984], [5.507, 2.358, 9.549], [1.462, 9.186, 11.232], [3.495, 9.801, 23.484], [1.921, 3.274, 16.162], [5.44, 3.553, 18.608], [5.478, 6.01, 17.692], [1.746, 3.4, 23.054], [1.746, 8.649, 23.052], [9.09, 5.305, 15.702], [6.998, 7.36, 23.42], [3.458, 0.951, 19.857], [3.495, 5.985, 21.954], [5.246, 8.648, 23.052], [2.735, 1.079, 15.92], [7.482, 6.171, 14.752], [7.042, 5.26, 12.142], [7.063, 6.104, 19.789], [-0.0, 0.735, 21.953], [1.992, 10.092, 18.101], [4.596, 3.76, 12.534], [-0.006, 4.551, 23.478], [5.245, 10.115, 21.664], [1.666, 1.339, 18.814], [5.17, 1.733, 19.336], [5.403, 7.413, 19.255], [9.595, 1.146, 15.84], [7.164, 4.658, 18.067], [4.107, 8.441, 18.218], [-0.003, 7.361, 23.42], [3.497, 2.111, 23.426], [1.747, 4.864, 21.662], [6.978, 10.045, 17.176], [3.607, 9.955, 16.846], [8.748, 10.119, 21.66], [1.748, 2.138, 21.472], [8.749, 7.39, 21.466], [8.746, 3.398, 23.047], [-0.003, 9.802, 23.478], [8.763, 1.736, 19.369], [6.993, 4.549, 23.473], [5.243, 2.136, 21.466], [6.997, 2.109, 23.417], [8.821, 7.226, 19.208], [3.836, 4.779, 18.234], [5.246, 7.387, 21.469], [8.013, 8.65, 16.169], [5.244, 3.399, 23.047], [8.745, 4.868, 21.659], [8.752, 2.139, 21.464], [-0.004, 5.984, 21.952], [1.749, 7.386, 21.469], [6.996, 0.733, 21.951], [0.022, 0.92, 19.846], [3.496, 4.552, 23.48], [2.945, 8.804, 15.323], [6.995, 5.984, 21.952], [3.496, 0.734, 21.958], [3.054, 5.046, 16.506], [6.978, 8.609, 18.751], [3.612, 6.109, 19.705], [8.451, 3.563, 19.03], [5.497, 9.505, 15.836], [1.749, 10.113, 21.66], [8.747, 8.651, 23.048], [6.961, 0.954, 19.827], [3.496, 7.359, 23.424], [-0.004, 2.11, 23.424], [5.244, 4.866, 21.658], [2.725, 3.052, 18.202], [6.997, 9.8, 23.477], [8.611, 0.687, 17.685], [7.658, 3.918, 16.31], [8.554, 6.051, 17.588], [10.411, 6.339, 19.835], [6.873, 2.243, 10.369], [1.726, 7.877, 19.093], [6.791, 3.488, 13.902], [1.585, 7.082, 13.96], [5.377, 7.144, 15.358], [2.712, 10.487, 13.976], [6.185, 10.515, 14.001], [5.202, 5.382, 11.36], [10.305, 9.843, 15.672], [10.385, 2.062, 14.138], [0.538, 4.1, 12.15], [5.235, 0.619, 17.722], [0.377, 4.438, 15.931], [9.971, 8.338, 17.907], [10.522, 8.973, 10.52], [8.107, 6.785, 12.874], [0.457, 1.989, 17.207], [6.247, 6.362, 9.574]]}, "run_times": ["melt and quench of 2 cells with the learned potential PET-MAD, 64 runs (162 atoms): 1,963 to 6,374 s each on 4 vCPUs (AMD EPYC, Intel Xeon).", "r²SCAN relaxation, 128 runs (162 atoms): 132 to 959 s each on 16 vCPUs (AMD EPYC, Intel Xeon).", "HSE06 single point, 4 runs (162 atoms): 443 to 1,154 s each on 16 vCPUs (AMD EPYC, Intel Xeon)."]}